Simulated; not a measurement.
{"formula": "Y6In5Ga", "space_group": "Cmmm", "property": "optical response and colour of a metal", "method": {"name": "r²SCAN", "program": "dft", "known_error": "In our tests on 21 metals, its reflectance near 633 nm missed the measured one by 4 percentage points in the median, but by 19 to 28 in copper, TiN and AuAl₂, and in an earlier test by 38 in VN."}, "notes": ["The spectrum is that of independent particles, without local fields or spin–orbit coupling. The free electrons' damping isn't calculated, but taken as 0.1 eV. The transitions between bands are smeared by 0.1 eV, and their lifetimes, which would smooth peaks and dips, are left out.", "A reflectance is a flat surface's at normal incidence, and the colour is that of its mirror reflection in daylight. They and ε are means over polarisations. The film is free-standing and has that mean ε, and the sunlight is AM1.5G. The sphere is far smaller than the wavelength, and a value for a range is a mean over photon energy.", "The lowest plasmon is taken as the first energy at which ε₁ rises through zero with an ε₂ under 2, or under 5 if that zero is sharp. The strongest peak of energy loss can lie far higher. Over 8 eV ε₁ often grazes zero, so the plasmon can be many eV wide, and another zero could have counted. Its energy hasn't been tested against measurement."], "structure": {"cell": {"a": 5.266, "b": 15.801, "c": 7.462}, "sites": [["Y", "4k", 0, 0, 0.2581], ["Y", "8n", 0, 0.3376, 0.2528], ["In", "2b", 0.5, 0, 0], ["In", "4i", 0, 0.1684, 0], ["In", "4j", 0, 0.1699, 0.5], ["Ga", "2c", 0.5, 0, 0.5]], "relaxed_in": "r²SCAN", "starting_structure": "a calculated one from the Alexandria database"}, "values": {"unscreened_plasma_energy_of_free_electrons_eV": 3.55, "least_unscreened_plasma_energy_over_polarisations_eV": 3.42, "polarisation_of_plasmon_and_onset": "none, as they are those of the mean ε", "lowest_plasmon_eV": 12.63, "interband_onset_eV": null, "reflectance_percent": {"450 nm": 63, "550 nm": 61, "633 nm": 61, "650 nm": 61}, "permittivity_at_633_nm": {"ε1": -3.6, "ε2": 27}, "interband_ε2": {"0.5 eV": 12, "0.75 eV": 16, "1 eV": 37, "1.25 eV": 44, "1.5 eV": 34, "2 eV": 26, "3 eV": 11, "5 eV": 5.9}, "plasmonic_quality_−ε1/ε2_at_633_nm": 0.14, "colour_CIELAB": {"L*": 82, "a*": 0, "b*": -2, "C*": 2}, "sunlight_absorbed_by_an_opaque_piece_percent": 39, "daylight_through_a_10_nm_film_percent": 18, "width_of_hyperbolic_range_eV": 0.0, "absorption_of_a_small_sphere_in_water_um2_per_um3": {"400 to 700 nm": 14, "700 to 1350 nm": 3.6}, "mean_interband_ε2_from_800_to_2500_nm": 30}, "ground_state": {"method": "r²SCAN", "program": "dft", "energy_above_hull_meV_per_atom": 44, "magnetic_order": "none"}, "notes_on_the_results": {"notes": ["The free electrons' plasma energy is 3.55 eV (3.7 along a, 3.5 along b and 3.4 along c). The mean ε₁ first rises through zero at 0.59 eV, but with an ε₂ of 19 that is too damped to count as a plasmon. The lowest zero that is sharp, or has little loss, is the plasmon at 12.63 eV.", "Up to 8 eV, the mean ε₂ of the transitions between bands has local peaks of 45 at 1.2 eV and 8.2 at 6.0 eV. It is already over 1 at 0.3 eV, the lowest energy that is looked at, so no onset is given. A clear window, in which it stays under 1 just above the plasmon, is looked for only where the plasmon lies under 5 eV.", "Between 0.5 and 5 eV, a small sphere of it in water absorbs with its most prominent peak at 4.47 eV, where its cross-section for each volume is 101 μm² per μm³ and ε is −2.7 + 4.6i. The sphere's plasmon needs ε₁ near −3.5 and a small ε₂.", "The remaining notes are on the crystal's structure and ground state.", "Started from a learned potential's guess instead, DFT relaxes the crystal into another form, with space group Cmmm and 25.80 Å³ per atom, which is 3 meV per atom lower."]}, "run_times": {"this_property": ["r²SCAN single point with independent-particle optics (12 atoms, 192 k-points, 96-point k-mesh for the optics, 190 bands, k·p interpolation between the k-points): 2.1 min on 4 vCPUs (AMD EPYC)."]}}